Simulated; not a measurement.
{"formula": "Ti5Nb2Au", "space_group": "I4/mmm", "property": "electric field gradients and quadrupole couplings", "method": {"name": "r²SCAN", "program": "dft", "known_error": "These runs use the DFT code's usual PAW data, as the ground state did."}, "notes": ["The gradients are for atoms at rest. Vzz is the tensor's principal value of largest size. A coupling is the size of eQVzz/h, for the isotope's tabulated quadrupole moment Q (Stone, IAEA, INDC(NDS)-0833, 2021). A site's number counts its element's sites in the structure's order.", "Spin–orbit coupling is left out, which can move the gradients at and beside Au. In our tests it moved some heavy elements' by next to nothing, and Bi's in Bi₂Se₃ by over half.", "The remaining notes are on the crystal's structure and ground state.", "r²SCAN can give a metal moments that are too large, or that the real one lacks, and can choose the wrong order."], "caution": "Some of these results are doubtful; see the notes after them.", "values": {"sites": {"Ti1": {"Vzz_1e21_V_per_m2": 4.77, "asymmetry": 0.0, "isotope": "49Ti", "quadrupole_coupling_size_MHz": 28.5, "highest_NQR_line_MHz": 6.1}, "Ti2": {"Vzz_1e21_V_per_m2": 1.67, "asymmetry": 0.52, "isotope": "49Ti", "quadrupole_coupling_size_MHz": 10.0, "highest_NQR_line_MHz": 2.08}, "Nb": {"Vzz_1e21_V_per_m2": 10.6, "asymmetry": 0.03, "isotope": "93Nb", "quadrupole_coupling_size_MHz": 81.7, "highest_NQR_line_MHz": 13.6}, "Au": {"Vzz_1e21_V_per_m2": 0.2, "asymmetry": 0.0, "Vzz_axis": "along c", "isotope": "197Au", "quadrupole_coupling_size_MHz": 2.59, "highest_NQR_line_MHz": 1.3}}}, "structure": {"cell": {"a": 6.499, "c": 6.447}, "sites": [["Ti", "2a", 0, 0, 0], ["Ti", "8f", 0.25, 0.25, 0.25], ["Nb", "4c", 0, 0.5, 0], ["Au", "2b", 0, 0, 0.5]], "relaxed_in": "r²SCAN", "starting_structure": "a calculated one from the Alexandria database"}, "ground_state": {"method": "r²SCAN", "program": "dft", "energy_above_hull_meV_per_atom": 93, "magnetic_order": "antiferromagnetic"}, "notes_on_the_results": {"notes": ["At Au, a coarser mesh of k-points changes the gradient by 24%.", "By Löwdin's projections in the DFT code, Au's d orbitals hold 9.44 electrons, and dxy + dx²−y² − (dxz + dyz)/2 − dz² is 0.00, with z along the axis of Vzz. These counts move charge from anions to cations, so they compare only between sites with like neighbours, and to about 0.03 electron. A positive imbalance makes Vzz more positive, but uneven p orbitals, which aren't counted, often outweigh it.", "The gradient at Au is less sure than the known error says. Those of linear gold(I) were 11 to 38% too small, and those of square-planar gold(III) up to 1.9 mm/s off, most of all where the measured one is near zero.", "At Ti1, Ti2 and Nb, a coarser mesh of k-points may change the gradient by up to a quarter, or by 0.04 × 10²¹ V/m² where it is small.", "The gradients are those of the magnetic state, whose order, uneven filling of the orbitals or slight distortion can give a site a gradient or an asymmetry that the structure's symmetry forbids. Where it makes a site's atoms differ, the largest is given. Vzz runs from +1.36 to +1.67 at Ti2. An NQR line leaves out the hyperfine field of that order, which would split it.", "The remaining notes are on the crystal's structure and ground state.", "In its magnetic order, a distortion shifts atoms by up to 0.03 Å, which is averaged out in the structure that is given."]}, "run_times": {"this_property": ["r²SCAN single point with electric field gradients (32 atoms, 192 k-points, spin-polarised): 4.5 min on 16 vCPUs (Intel Xeon).", "r²SCAN single point with electric field gradients on a coarser k-mesh as a check (32 atoms, 100 k-points, spin-polarised): 3.1 min on 4 vCPUs (Intel Xeon).", "r²SCAN single point (32 atoms, 192 k-points, spin-polarised): 2.4 min on 16 vCPUs (Intel Xeon).", "Together these used 2.0 vCPU-hours."]}}